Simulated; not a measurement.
{"formula": "PtAu2Zn8", "space_group": "C2/m", "property": "electric field gradients and quadrupole couplings", "method": {"name": "r²SCAN", "program": "dft", "known_error": "These runs use's own PAW data, which differ from the ground state's."}, "notes": ["The gradients are for atoms at rest. Vzz is the tensor's principal value of largest size. A coupling is the size of eQVzz/h, for the isotope's tabulated quadrupole moment Q (Stone, IAEA, INDC(NDS)-0833, 2021). A site's number counts its element's sites in the structure's order.", "Spin–orbit coupling is left out, which can move the gradients at and beside Pt and Au. In our tests it moved some heavy elements' by next to nothing, and Bi's in Bi₂Se₃ by over half.", "At Pt, Zn1, Zn2, Zn3 and Zn4, a coarser mesh of k-points may change the gradient by up to a quarter, or by 0.04 × 10²¹ V/m² where it is small.", "We haven't compared a gradient at Pt with measurement, so the known error doesn't cover it."], "caution": "Some of these results are doubtful; see the notes after them.", "values": {"sites": {"Pt": {"Vzz_1e21_V_per_m2": -13.7, "asymmetry": 0.37}, "Au": {"Vzz_1e21_V_per_m2": 9.89, "asymmetry": 0.5, "Vzz_axis": "at 73° to its shortest bond (to Zn)", "isotope": "197Au", "quadrupole_coupling_size_MHz": 131, "highest_NQR_line_MHz": 68.1}, "Zn1": {"Vzz_1e21_V_per_m2": -4.98, "asymmetry": 0.64, "isotope": "67Zn", "quadrupole_coupling_size_MHz": 14.7, "highest_NQR_line_MHz": 4.12}, "Zn2": {"Vzz_1e21_V_per_m2": 2.58, "asymmetry": 0.79, "isotope": "67Zn", "quadrupole_coupling_size_MHz": 7.6, "highest_NQR_line_MHz": 2.08}, "Zn3": {"Vzz_1e21_V_per_m2": 1.65, "asymmetry": 0.34, "isotope": "67Zn", "quadrupole_coupling_size_MHz": 4.87, "highest_NQR_line_MHz": 1.43}, "Zn4": {"Vzz_1e21_V_per_m2": -4.57, "asymmetry": 0.82, "isotope": "67Zn", "quadrupole_coupling_size_MHz": 13.5, "highest_NQR_line_MHz": 3.67}}}, "structure": {"cell": {"a": 17.256, "b": 4.357, "c": 4.66, "beta": 103.86}, "sites": [["Pt", "2a", 0, 0, 0], ["Au", "4i", 0.3308, 0, 0.2355], ["Zn", "4i", 0.076, 0, 0.5545], ["Zn", "4i", 0.1586, 0, 0.0994], ["Zn", "4i", 0.2512, 0, 0.6642], ["Zn", "4i", 0.4237, 0, 0.8197]], "relaxed_in": "r²SCAN", "starting_structure": "a calculated one from the Alexandria database"}, "ground_state": {"method": "r²SCAN", "program": "dft", "energy_above_hull_meV_per_atom": 32, "magnetic_order": "none"}, "notes_on_the_results": {"notes": ["At Au, a coarser mesh of k-points changes the gradient by 8%.", "By Löwdin's projections in the DFT code, Au's d orbitals hold 9.77 electrons, and dxy + dx²−y² − (dxz + dyz)/2 − dz² is −0.02, with z along the axis of Vzz. These counts move charge from anions to cations, so they compare only between sites with like neighbours, and to about 0.03 electron. A positive imbalance makes Vzz more positive, but uneven p orbitals, which aren't counted, often outweigh it.", "The gradient at Pt is what is left of large parts that cancel.", "The gradient at Au is less sure than the known error says. Those of linear gold(I) were 11 to 38% too small, and those of square-planar gold(III) up to 1.9 mm/s off, most of all where the measured one is near zero.", "Where the asymmetry is near 1, Vzz's sign and axis say little."]}, "run_times": {"this_property": ["r²SCAN single point with electric field gradients (11 atoms, 1,125 k-points): 61 s on 4 vCPUs (Intel Xeon).", "r²SCAN single point with electric field gradients on a coarser k-mesh as a check (11 atoms, 512 k-points): 75 s on 4 vCPUs (Intel Xeon).", "r²SCAN single point (11 atoms, 512 k-points): 20 s on 16 vCPUs (AMD EPYC).", "Together these used 14 vCPU-minutes."]}}